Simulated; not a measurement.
{"material": "amorphous SiO₂/largely crystalline HfO₂ with an oxide layer of Be, at 3.6×10¹⁴ cations/cm²", "family": "thinner and thicker dipole layers between amorphous silica and largely crystalline hafnia", "design": {"dopant": "Be", "codopant": null, "share": 50, "cations": 4}, "added_cations_1e14_per_cm2": {"Be": 3.63}, "method": "Learned potentials made this structure. NEP89 quenched the two films, and PET-MAD relaxed them, and then, with every mass set to 25 u, melted the middle of the stack at 5000 K, held it at 3200 K for 4.5 ps, cooled it to 1400 K in 9 ps and then to 100 K, and relaxed it. r²SCAN at 500 eV (PAW, Γ point, dipole correction) then relaxed it for up to 12 steps, towards 0.12 eV/Å. Atoms tagged 0 stayed where the potentials put them, and those tagged 2 moved as one body. The undoped stacks' and crystalline oxides' values were calculated beforehand in the DFT code, with the same PAW files. A threshold shift is the vacuum step of a blank, which is the same stack with a layer of HfO₂, less this stack's. The blank's layer has as many cations as this one. What HSE06 adds to the blank is taken from a blank with eight. No cell was tested for whether bonds still join the silica to the hafnia.", "check_against_measurements": "At this dose the method failed its check. With La, Al and Y, mean shifts from the blank were 0.165 V off, where predicting no shift gives 0.166, though the three came out in the measured order. From the stack with no layer, which wasn't the check's zero, they were 0.05 V off. The measured values were interpolated or scaled from other doses, and the other elements and quantities are unchecked at this one. No measured shift was compared for Be.", "limits": "There is no silicon channel, gate metal or fixed charge, and the layer was put at the interface by hand. The potentials have no explicit long-range electrostatics. PET-MAD's energies favour large dipoles more than r²SCAN's do, so it probably exaggerates differences between layers. The slab's free faces can set its gap. The melt's height is fixed by an assumed volume for each oxide, which the added thickness mostly repeats.", "note": "This is one small glass. Its step scatters from glass to glass by 0.6 to 1.2 V, depending on the layer, so only the mean of many is a prediction. A state's shares are as the DFT code divides it among the atoms, and another division would give other shares.", "zero_of_the_shifts": "The blank only adds HfO₂ to HfO₂, which should shift nothing, yet its vacuum step lies 0.21 ± 0.05 V from that of the stack with no layer, for an unknown cause. So the zero of these shifts is unsure by about that much, and those from the blank were mostly more negative than the measured ones.", "threshold_shift_of_all_cells_V": {"mean": 0.007, "standard_error": 0.064, "cells": 128, "mean_from_the_stack_with_no_layer": 0.22}, "r2SCAN": {"vacuum_step_hafnia_less_silica_eV": -2.124, "slab_gap_eV": 4.007, "highest_filled_state_shares": {"Si": 0.03, "O": 0.95, "Hf": 0.01, "Be": 0.01}, "lowest_empty_state_shares": {"Si": 0.0, "O": 0.4, "Hf": 0.6, "Be": 0.0}, "threshold_shift_V": -0.284, "largest_force_left_eV_per_angstrom": 0.055, "dopants": {"Be": {"effective_coordination_number": 3.4, "oxygen_bond_angstrom": 1.594, "share_of_its_oxygens_on_Si": 0.5, "share_of_its_oxygens_on_Hf": 0.67}}, "Si_O_Si_bridges": 40, "oxygens_on_one_Si": 16, "O_O_bonds": 0}, "structure_from_the_learned_potentials": {"cell_angstrom": [10.5, 10.5, 27.0], "elements": "Si O O O O O Si O O O O O Si Si O Si O O O Si O O O Si O Si Si Si O O Si Si O Si Si Si O O O Si Si O Si O O Si O O O O O Si O Si O O O O Si O Si O Si O O O O O O O O O O O O O O O Hf Hf O O O O O Hf Hf Hf Hf O O O O O O O Hf O Hf Hf O Hf O Hf Hf O O O O O Hf O O O O O O Hf O O O Hf O O Hf Hf O Hf O O Hf O Hf Hf O Hf O O O O O O Hf Hf O Be O Be Be O Be O", "tags": "11011111001111111000010010000111011000100000100000101010101000101110011111122212122121211121221121222221222111211212211212111112221221221112221111111111", "positions_angstrom": [[0.638, 1.891, 11.474], [1.606, 2.854, 17.151], [5.498, 1.942, 7.706], [5.724, 8.412, 11.686], [10.016, 1.574, 12.622], [3.741, 7.257, 10.134], [2.429, 6.634, 9.399], [4.563, 7.551, 15.821], [8.62, 5.064, 6.607], [3.021, 6.167, 7.913], [2.034, 4.312, 14.998], [6.596, 3.607, 16.052], [4.78, 8.484, 10.4], [5.704, 1.365, 12.922], [9.633, 4.885, 11.087], [8.185, 5.642, 10.873], [5.421, 2.601, 13.942], [2.45, 4.68, 5.704], [6.457, 4.384, 7.935], [3.416, 8.642, 6.168], [3.221, 0.674, 7.346], [5.455, 5.185, 14.192], [1.993, 8.897, 6.964], [6.089, 3.212, 6.884], [2.628, 1.699, 14.937], [8.752, 9.887, 7.229], [2.376, 6.126, 6.398], [6.188, 8.374, 7.718], [5.011, 3.895, 5.881], [3.66, 1.718, 9.781], [0.72, 4.956, 11.545], [3.384, 0.709, 11.017], [9.232, 0.253, 5.929], [5.361, 3.752, 14.994], [2.515, 3.006, 15.797], [0.744, 7.982, 7.49], [3.233, 3.182, 7.699], [9.786, 8.64, 7.401], [1.168, 7.621, 9.026], [7.53, 5.58, 7.722], [8.826, 3.444, 6.508], [0.48, 1.343, 7.547], [0.002, 1.269, 5.987], [3.533, 9.895, 5.137], [1.744, 5.577, 10.435], [3.462, 3.5, 6.1], [7.404, 2.807, 6.036], [4.726, 8.61, 7.101], [8.807, 0.345, 8.548], [3.287, 2.171, 5.193], [8.158, 9.364, 12.812], [3.953, 1.818, 8.248], [1.825, 0.811, 11.43], [2.821, 0.724, 5.74], [0.642, 5.678, 12.978], [9.991, 2.781, 5.58], [4.326, 1.312, 12.13], [9.069, 2.975, 8.05], [7.14, 8.173, 12.449], [6.768, 6.92, 7.3], [9.789, 1.638, 8.607], [0.836, 6.633, 6.56], [1.793, 8.982, 14.361], [7.237, 9.408, 7.055], [3.804, 9.757, 10.49], [10.324, 1.881, 10.078], [1.171, 3.397, 11.72], [3.229, 7.18, 5.486], [1.272, 0.677, 5.226], [8.028, 7.081, 11.618], [7.0, 1.865, 12.086], [5.956, 8.58, 9.278], [1.147, 6.081, 17.095], [9.093, 5.261, 18.129], [9.058, 1.923, 18.121], [10.142, 5.368, 21.814], [2.085, 5.374, 21.853], [7.653, 3.625, 20.045], [5.532, 3.196, 17.847], [0.937, 0.118, 21.434], [9.967, 0.052, 16.257], [10.18, 3.617, 19.856], [2.086, 8.867, 21.853], [7.754, 9.832, 15.508], [4.887, 5.38, 21.795], [8.413, 2.883, 12.982], [3.518, 8.872, 20.318], [10.323, 3.408, 17.722], [2.612, 7.526, 16.916], [0.936, 8.594, 17.636], [4.888, 1.879, 21.796], [8.358, 1.772, 14.502], [10.179, 7.119, 19.857], [4.928, 7.124, 19.836], [9.869, 4.107, 15.914], [6.456, 1.379, 17.699], [8.77, 5.375, 20.341], [3.694, 8.828, 18.183], [8.77, 1.875, 20.34], [0.938, 7.12, 21.435], [7.655, 7.127, 20.045], [6.178, 0.128, 21.428], [4.887, 8.877, 21.792], [0.624, 5.663, 14.97], [0.939, 3.619, 21.435], [2.399, 0.12, 20.035], [4.927, 3.623, 19.84], [3.081, 9.634, 13.696], [6.328, 5.114, 18.056], [6.457, 7.612, 13.859], [6.18, 3.626, 21.428], [4.173, 3.532, 16.139], [6.757, 6.646, 16.108], [7.327, 5.377, 21.858], [1.838, 7.401, 14.906], [2.402, 3.623, 20.038], [10.142, 8.876, 21.812], [9.206, 10.443, 14.135], [7.992, 4.636, 14.091], [2.089, 1.869, 21.853], [6.229, 9.171, 17.39], [6.18, 7.127, 21.425], [3.729, 6.066, 17.885], [9.426, 6.691, 15.824], [5.515, 6.962, 17.746], [5.869, 9.233, 15.159], [0.34, 9.339, 13.809], [3.519, 1.872, 20.321], [7.33, 1.879, 21.863], [7.651, 0.129, 20.046], [8.03, 5.124, 16.214], [7.327, 8.878, 21.859], [3.518, 5.374, 20.32], [4.767, 0.074, 17.766], [2.399, 7.122, 20.033], [8.769, 8.878, 20.339], [8.78, 8.817, 18.212], [3.947, 1.915, 18.233], [2.029, 9.738, 15.852], [4.926, 0.125, 19.839], [10.147, 1.869, 21.809], [10.178, 0.116, 19.854], [10.013, 7.2, 17.7], [8.208, 0.048, 17.346], [8.072, 5.829, 9.26], [3.146, 0.249, 14.941], [5.913, 10.473, 13.65], [5.671, 6.639, 14.902], [0.747, 9.85, 16.712], [4.48, 0.046, 15.823], [6.81, 5.102, 13.207], [7.139, 4.71, 11.733]]}, "structure_after_r2SCAN": {"cell_angstrom": [10.5, 10.5, 27.0], "elements": "Si O O O O O Si O O O O O Si Si O Si O O O Si O O O Si O Si Si Si O O Si Si O Si Si Si O O O Si Si O Si O O Si O O O O O Si O Si O O O O Si O Si O Si O O O O O O O O O O O O O O O Hf Hf O O O O O Hf Hf Hf Hf O O O O O O O Hf O Hf Hf O Hf O Hf Hf O O O O O Hf O O O O O O Hf O O O Hf O O Hf Hf O Hf O O Hf O Hf Hf O Hf O O O O O O Hf Hf O Be O Be Be O Be O", "tags": "11011111001111111000010010000111011000100000100000101010101000101110011111122212122121211121221121222221222111211212211212111112221221221112221111111111", "positions_angstrom": [[0.786, 1.84, 11.419], [2.015, 2.789, 17.132], [5.498, 1.942, 7.706], [5.894, 8.341, 11.689], [10.233, 1.483, 12.614], [3.814, 7.269, 10.133], [2.486, 6.665, 9.394], [4.939, 7.491, 15.809], [8.62, 5.064, 6.607], [3.021, 6.167, 7.913], [2.394, 4.218, 14.943], [6.948, 3.515, 16.017], [4.896, 8.453, 10.435], [5.964, 1.327, 12.867], [9.781, 4.87, 11.039], [8.325, 5.606, 10.837], [5.754, 2.586, 13.883], [2.45, 4.68, 5.704], [6.457, 4.384, 7.935], [3.416, 8.642, 6.168], [3.221, 0.674, 7.346], [5.775, 5.144, 14.228], [1.993, 8.897, 6.964], [6.089, 3.212, 6.884], [3.004, 1.611, 14.915], [8.752, 9.887, 7.229], [2.376, 6.126, 6.398], [6.188, 8.374, 7.718], [5.011, 3.895, 5.881], [3.73, 1.71, 9.789], [0.854, 4.916, 11.513], [3.556, 0.705, 11.04], [9.232, 0.253, 5.929], [5.699, 3.694, 14.982], [2.892, 2.927, 15.761], [0.744, 7.982, 7.49], [3.233, 3.182, 7.699], [9.786, 8.64, 7.401], [1.202, 7.63, 9.03], [7.53, 5.58, 7.722], [8.826, 3.444, 6.508], [0.48, 1.343, 7.547], [0.002, 1.269, 5.987], [3.533, 9.895, 5.137], [1.855, 5.583, 10.428], [3.462, 3.5, 6.1], [7.404, 2.807, 6.036], [4.726, 8.61, 7.101], [8.807, 0.345, 8.548], [3.287, 2.171, 5.193], [8.402, 9.314, 12.782], [3.953, 1.818, 8.248], [1.995, 0.788, 11.449], [2.821, 0.724, 5.74], [0.824, 5.579, 12.978], [9.991, 2.781, 5.58], [4.571, 1.304, 12.098], [9.069, 2.975, 8.05], [7.357, 8.141, 12.392], [6.768, 6.92, 7.3], [9.789, 1.638, 8.607], [0.836, 6.633, 6.56], [2.137, 8.896, 14.331], [7.237, 9.408, 7.055], [3.956, 9.746, 10.537], [10.397, 1.829, 10.069], [1.296, 3.354, 11.648], [3.229, 7.18, 5.486], [1.272, 0.677, 5.226], [8.231, 7.072, 11.536], [7.274, 1.795, 12.036], [6.024, 8.575, 9.281], [1.577, 5.982, 17.065], [9.542, 5.155, 18.146], [9.507, 1.807, 18.125], [10.654, 5.251, 21.816], [2.597, 5.257, 21.855], [8.166, 3.509, 20.047], [5.952, 3.094, 17.818], [1.449, 0.001, 21.436], [10.345, -0.064, 16.238], [10.692, 3.501, 19.858], [2.599, 8.75, 21.855], [8.105, 9.78, 15.485], [5.399, 5.263, 21.797], [8.65, 2.805, 13.001], [4.03, 8.756, 20.32], [10.733, 3.321, 17.708], [3.031, 7.432, 16.887], [1.364, 8.491, 17.624], [5.401, 1.762, 21.798], [8.639, 1.687, 14.506], [10.691, 7.003, 19.859], [5.44, 7.008, 19.838], [10.229, 4.011, 15.906], [6.886, 1.29, 17.677], [9.282, 5.259, 20.343], [4.15, 8.704, 18.186], [9.282, 1.759, 20.343], [1.45, 7.004, 21.437], [8.168, 7.011, 20.047], [6.69, 0.011, 21.43], [5.399, 8.76, 21.794], [0.977, 5.57, 14.955], [1.451, 3.502, 21.438], [2.911, 0.003, 20.037], [5.439, 3.506, 19.842], [3.417, 9.568, 13.667], [6.796, 5.028, 18.01], [6.753, 7.553, 13.823], [6.692, 3.51, 21.43], [4.528, 3.442, 16.13], [7.145, 6.589, 16.065], [7.839, 5.26, 21.86], [2.198, 7.312, 14.873], [2.914, 3.506, 20.04], [10.655, 8.759, 21.815], [9.523, 10.362, 14.083], [8.31, 4.59, 14.09], [2.601, 1.752, 21.855], [6.655, 9.081, 17.381], [6.692, 7.01, 21.427], [4.18, 5.971, 17.862], [9.809, 6.598, 15.849], [5.942, 6.891, 17.729], [6.238, 9.185, 15.114], [0.668, 9.247, 13.802], [4.031, 1.755, 20.323], [7.842, 1.762, 21.865], [8.164, 0.012, 20.048], [8.393, 5.047, 16.218], [7.839, 8.762, 21.861], [4.03, 5.258, 20.323], [5.201, -0.029, 17.768], [2.911, 7.006, 20.036], [9.282, 8.761, 20.341], [9.227, 8.705, 18.21], [4.392, 1.812, 18.237], [2.397, 9.644, 15.825], [5.438, 0.009, 19.842], [10.659, 1.752, 21.811], [10.69, -0.001, 19.856], [10.453, 7.085, 17.705], [8.623, -0.064, 17.341], [8.132, 5.782, 9.239], [3.499, 0.152, 14.944], [6.179, 10.446, 13.623], [6.017, 6.59, 14.905], [1.127, 9.736, 16.693], [4.835, -0.047, 15.843], [7.107, 5.076, 13.236], [7.32, 4.701, 11.758]]}, "run_times": ["melt and quench of 2 cells with the learned potential PET-MAD, 64 runs (152 atoms): 2,042 to 4,110 s each on 4 vCPUs (AMD EPYC, Intel Xeon).", "r²SCAN relaxation, 128 runs (152 atoms): 95 to 919 s each on 16 vCPUs (AMD EPYC, Intel Xeon).", "HSE06 single point, 4 runs (152 atoms): 384 to 696 s each on 16 vCPUs (AMD EPYC, Intel Xeon)."]}